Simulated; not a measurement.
{"formula": "SmCuSi", "space_group": "P6_3/mmc", "property": "plasma frequency and Fermi velocity", "method": {"name": "r²SCAN", "program": "Our DFT code and BoltzTraP2 26.3.1", "known_error": "In our tests on 28 metals, its plasma frequencies missed the measured ones by 13% in the median and were mostly too high, most of all in the magnets Fe and FeSn, at 1.7 and 2.6 times the measured."}, "notes": ["BoltzTraP2 interpolated the bands from 2208 irreducible k-points. The sums over the Fermi surface are at 300 K, without spin–orbit coupling. The plasma frequency is Drude's, unscreened. All electrons are taken to have one mean free path λ, which isn't calculated. Correlations that make electrons heavier are left out.", "The remaining notes are on the crystal's structure and ground state.", "Sm is calculated as trivalent, with its 4f electrons held in the core, so their moment and levels are left out. Its PAW file is pslibrary's, regenerated with an added f projector that was set by agreement with VASP."], "caution": "The crystal's structure or ground state is in some doubt; see the notes after the results.", "values": {"plasma_frequency_eV": 2.83, "rms_fermi_velocity_1e5_m_per_s": 3.48, "resistivity_times_mean_free_path_1e-16_ohm_m2": 27.7, "lowest_plasma_frequency_eV": 1.46, "highest_plasma_frequency_eV": 3.31, "resistivity_times_mean_free_path_along_best_axis_1e-16_ohm_m2": 20.6, "resistivity_times_mean_free_path_along_worst_axis_1e-16_ohm_m2": 88.5}, "structure": {"cell": {"a": 4.138, "c": 7.915}, "sites": [["Sm", "2a", 0, 0, 0], ["Cu", "2c", "1/3", "2/3", 0.25], ["Si", "2d", "1/3", "2/3", 0.75]], "relaxed_in": "r²SCAN", "starting_structure": "a measured one from the Crystallography Open Database"}, "ground_state": {"method": "r²SCAN", "program": "our DFT code", "energy_above_hull_meV_per_atom": 0, "magnetic_order_without_4f_moments": "none"}, "notes_on_the_results": {"notes": ["The plasma frequency is 3.31 eV in the ab plane and 1.46 along c, with a root mean square of 2.83. On their own k-mesh, these sums have 0.49 states per eV and atom at the Fermi level.", "The resistivity times λ is 20.6 × 10⁻¹⁶ Ω m² in the ab plane and 88.5 along c, with a harmonic mean of 27.7.", "The remaining notes are on the crystal's structure and ground state.", "Learned potentials relaxed some other structures of this formula and put them higher, and DFT didn't calculate them, so one may still be lower."]}, "run_times": {"this_property": ["Our DFT code, r²SCAN single point with band energies, 2 runs (6 atoms, 500 k-points): 12 s (bands at 64 k-points) and 17 s (bands at 150 k-points) on 4 vCPUs (AMD EPYC).", "Our DFT code, r²SCAN single point with band energies, 8 runs (6 atoms, 500 k-points): from 6 s (bands at 320 k-points) to 17 s (bands at 1,104 k-points) on 16 vCPUs, summing to 76 s.", "BoltzTraP2, band interpolation and Boltzmann transport, 5 runs (6 atoms, 7 bands): from 5 s (64 irreducible k-points) to 44 s (2,208 irreducible k-points) on 4 vCPUs (AMD EPYC), summing to 70 s.", "Together these used 27 vCPU-minutes."]}}